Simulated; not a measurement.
{"material": "VGe₂ on 3C-SiC(001)", "family": "contacts to silicon carbide", "design": {"semiconductor": "3C-SiC", "face": "(001)", "contact": "VGe2"}, "name": "VGe₂ on 3C-SiC(001)", "semiconductor": "3C-SiC", "semiconductor_face": "(001)", "contact": "VGe2", "contact_structure": "CrSi₂ type", "contact_space_group": "P6_222", "spin": "none, so any magnetic order is left out", "terminating_element": null, "segregated_element": null, "method": "Periodic cells of alternating semiconductor and contact, each with two interfaces and its own orientation of the contact, which takes the strain. The learned potential PET-MAD chose each cell's endings and arrangement. Our DFT code then relaxed all but the semiconductor's middle in r²SCAN (PAW, 480 eV). A barrier joins r²SCAN's Fermi level to the bulk's HSE06 band edges through the electrostatic potential in that middle, with spin–orbit coupling in the valence edge. It and the interface energy are means of the cell's two interfaces. The interface energy is against the bulk semiconductor and the strained contact, whose strain energy is the learned potential's, at the chemical potentials given, which are in the middle of any range that is left free, and against the pure element for any added atoms. That with no reservoir has each cell at the potentials that favour it least, of those that the two crystals allow. A relaxation has settled once its forces are under 0.12 eV/Å and the next step promises under 0.03 eV, or once they are under 0.35 eV/Å and two steps have gained under 0.03 eV.", "check_against_measurements": {"summary": "This method failed its comparison with measurements on such contacts. Against 8 published barriers of cleanly laid or reacted contacts on bare 6H-SiC, it was 0.39 eV off (root mean square), and 0.18 eV too high on average. Seven more, on oxygen-covered 3C-SiC, were 0.71 eV too low. Over all 15, the difference between two contacts was 0.51 eV off, which is worse than the 0.41 eV of predicting none, and had the right sign in only 12 of 23 pairs that differ by 0.2 eV or more. Most compounds, and interface energies, are unchecked. The calculated gaps are 0.11 to 0.14 eV under the measured ones in Hara's thesis (Kyoto University). So these values are this method's, and aren't known to be a real contact's.", "properties": {}}, "notes": ["with one cell, the barrier is that of the arrangement found, and another search could give a different one", "every interface is clean and at 0 K; the search lets the outer 3 to 4 Å of each crystal mix, which for a reactive metal can take up most or all of the contact, as that may be only 11 Å thick", "the search is short and can miss the lowest arrangement, and the barriers have no image lowering or band bending", "the k-mesh is shifted to leave out the zone's centre, so states at a band's very edge aren't sampled; a negative barrier means that the Fermi level lies in the band, and its size is rough", "VASP supplied the band edges' small steps from the k-mesh to the true extrema, and the spin–orbit shift"], "electron_barrier_eV": 0.33, "hole_barrier_eV": 1.89, "hse06_band_gap_eV": 2.22, "interface_energy_J_per_m2": 2.16, "interface_energy_with_no_reservoir_J_per_m2": 2.48, "values_are": "means over the cells", "cells_without_a_result": 0, "barrier_standard_error_eV": 0.27, "barrier_standard_error_is": "from the 0.27 eV by which such a contact's cells usually scatter", "chemical_potentials_against_the_elements_eV": {"Si": -0.36, "C": -0.36, "V": -0.19, "Ge": -0.1}, "cells": [{"contact_face": "(10-10)", "contact_strains_percent": [-3.3, -6.2], "area_angstrom2": 56.9, "formula": "C54Ge36Si60V19", "electron_barrier_eV": 0.33, "hole_barrier_eV": 1.89, "interface_energy_J_per_m2": 2.16, "rough_electron_barriers_at_the_semiconductors_upper_and_lower_faces_from_the_field_in_its_middle_eV": [0.16, 0.51], "k_mesh": [4, 4, 1], "largest_force_eV_per_angstrom": 0.171, "relaxation_settled": true, "thickest_mixed_layer_angstrom": 0.0, "contact_atoms": 55, "contact_atoms_over_3.6_angstrom_from_the_semiconductors": 41, "structure_from_the_learned_potential": {"lattice_angstrom": [[6.157, 0.0, 0.0], [0.0, 9.236, 0.0], [-3.005, -4.641, 35.779]], "species": ["Ge", "Ge", "Ge", "Ge", "Ge", "V", "V", "Ge", "V", "V", "Ge", "Ge", "Ge", "Ge", "Ge", "Ge", "Si", "Si", "Si", "Si", "Si", "Si", "C", "C", "C", "C", "C", "C", "Si", "Si", "Si", "Si", "Si", "Si", "C", "C", "C", "C", "C", "C", "Si", "Si", "Si", "Si", "Si", "Si", "C", "C", "C", "C", "C", "C", "Si", "Si", "Si", "Si", "Si", "Si", "C", "C", "C", "C", "C", "C", "Si", "Si", "Si", "Si", "Si", "Si", "C", "C", "C", "C", "C", "C", "Si", "Si", "Si", "Si", "Si", "Si", "C", "C", "C", "C", "C", "C", "Si", "Si", "Si", "Si", "Si", "Si", "C", "C", "C", "C", "C", "C", "Si", "Si", "Si", "Si", "Si", "Si", "C", "C", "C", "C", "C", "C", "Si", "Si", "Si", "Si", "Si", "Si", "C", "C", "C", "C", "C", "C", "Si", "Si", "Si", "Si", "Si", "Si", "V", "V", "V", "Ge", "Ge", "Ge", "Ge", "Ge", "Ge", "V", "V", "V", "V", "Ge", "Ge", "Ge", "Ge", "Ge", "Ge", "V", "V", "Ge", "Ge", "Ge", "Ge", "Ge", "Ge", "V", "V", "V", "V", "Ge", "Ge", "Ge", "Ge", "Ge", "Ge", "V", "V"], "cartesian_positions_angstrom": [[5.057, 7.349, -15.619], [1.0, 0.47, -15.423], [1.163, 4.952, -15.3], [4.889, 2.733, -15.227], [3.05, 8.51, -14.888], [0.931, 7.309, -14.364], [5.093, 5.156, -14.244], [3.051, 3.75, -13.885], [0.912, 2.702, -14.168], [5.138, 0.346, -14.135], [2.939, 6.223, -13.521], [2.982, 1.296, -13.138], [5.072, 7.384, -12.66], [1.236, 8.685, -12.401], [0.004, 4.337, -12.094], [6.088, 1.647, -11.973], [1.819, 4.617, -10.383], [4.33, 4.56, -10.35], [4.286, 7.668, -10.34], [4.318, 1.558, -10.32], [1.787, 1.558, -10.302], [1.897, 7.767, -10.268], [1.546, 6.17, -9.313], [4.594, 6.126, -9.298], [4.615, 9.227, -9.295], [1.556, 3.105, -9.249], [4.57, 3.07, -9.223], [1.584, 0.035, -9.204], [6.151, 6.155, -8.236], [0.006, 0.008, -8.205], [6.149, 3.084, -8.198], [3.075, 6.153, -8.159], [3.103, 0.011, -8.121], [3.063, 3.083, -8.114], [6.155, 7.691, -7.12], [6.153, 4.629, -7.11], [6.154, 1.544, -7.1], [3.086, 7.691, -7.071], [3.069, 4.63, -7.06], [3.086, 1.544, -7.045], [1.531, 7.694, -5.998], [4.63, 7.693, -5.993], [4.623, 4.626, -5.992], [1.525, 4.624, -5.988], [1.53, 1.538, -5.986], [4.63, 1.545, -5.98], [1.534, 3.081, -4.902], [1.534, 6.16, -4.902], [1.534, -0.003, -4.904], [4.622, 3.086, -4.9], [4.622, 6.16, -4.9], [4.623, -0.002, -4.902], [3.079, 0.0, -3.81], [3.079, 3.079, -3.81], [3.079, 6.157, -3.81], [6.157, 0.0, -3.81], [6.157, 3.079, -3.81], [6.157, 6.157, -3.81], [3.079, 1.539, -2.721], [3.079, 4.618, -2.721], [3.079, 7.696, -2.721], [6.157, 1.539, -2.721], [6.157, 4.618, -2.721], [6.157, 7.696, -2.721], [4.618, 7.696, -1.633], [4.618, 1.539, -1.633], [4.618, 4.618, -1.633], [1.539, 7.696, -1.633], [1.539, 1.539, -1.633], [1.539, 4.618, -1.633], [4.618, 0.0, -0.544], [4.618, 3.079, -0.544], [4.618, 6.157, -0.544], [1.539, 0.0, -0.544], [1.539, 3.079, -0.544], [1.539, 6.157, -0.544], [0.0, 6.157, 0.544], [0.0, 0.0, 0.544], [0.0, 3.079, 0.544], [3.079, 6.157, 0.544], [3.079, 0.0, 0.544], [3.079, 3.079, 0.544], [0.0, 7.696, 1.633], [0.0, 1.539, 1.633], [0.0, 4.618, 1.633], [3.079, 7.696, 1.633], [3.079, 1.539, 1.633], [3.079, 4.618, 1.633], [1.539, 4.618, 2.721], [1.539, 7.696, 2.721], [1.539, 1.539, 2.721], [4.618, 4.618, 2.721], [4.618, 7.696, 2.721], [4.618, 1.539, 2.721], [1.539, 6.157, 3.81], [1.539, 0.0, 3.81], [1.539, 3.079, 3.81], [4.618, 6.157, 3.81], [4.618, 0.0, 3.81], [4.618, 3.079, 3.81], [3.081, 3.08, 4.895], [3.079, 6.156, 4.895], [3.076, -0.006, 4.896], [6.153, 3.079, 4.892], [6.158, 6.156, 4.895], [6.162, -0.005, 4.892], [6.158, 1.536, 5.977], [3.079, 1.537, 5.984], [6.145, 4.62, 5.996], [0.013, 7.69, 5.999], [3.077, 4.624, 5.999], [3.08, 7.686, 6.003], [4.624, 1.532, 7.055], [1.534, 1.538, 7.057], [1.529, 4.607, 7.06], [4.63, 7.7, 7.063], [4.611, 4.623, 7.093], [1.546, 7.683, 7.1], [4.6, 3.08, 8.135], [1.556, 9.227, 8.144], [1.512, 3.091, 8.171], [4.647, 9.218, 8.175], [4.638, 6.187, 8.19], [1.519, 6.116, 8.193], [3.089, 2.748, 9.195], [3.07, 0.32, 9.202], [6.088, 2.893, 9.228], [3.08, 6.152, 9.23], [0.069, 0.203, 9.239], [6.156, 6.144, 9.374], [1.612, 4.471, 10.206], [4.554, 7.829, 10.203], [0.002, 1.564, 11.273], [2.132, 7.042, 11.438], [4.04, 5.267, 11.453], [2.252, 2.553, 11.685], [3.93, 0.512, 11.702], [0.133, 8.37, 12.026], [6.077, 3.98, 12.086], [4.078, 7.341, 13.098], [2.101, 5.022, 13.128], [4.16, 2.676, 13.221], [2.021, 0.439, 13.243], [0.016, 6.201, 13.728], [0.009, 1.552, 13.89], [4.133, 0.342, 14.491], [4.149, 5.007, 14.436], [2.049, 7.36, 14.456], [2.046, 2.765, 14.479], [0.02, 8.488, 15.34], [0.008, 3.876, 15.309], [2.086, 0.4, 16.004], [2.092, 5.016, 15.963], [4.105, 7.346, 16.006], [4.1, 2.721, 15.969], [0.014, 1.551, 16.696], [0.018, 6.185, 16.64], [4.102, 0.398, 17.384], [4.099, 5.031, 17.367], [2.077, 2.718, 17.368], [2.092, 7.337, 17.368], [0.018, 8.476, 18.195], [0.019, 3.897, 18.127], [4.1, 2.67, 18.745], [4.065, 7.344, 18.9], [2.112, 0.361, 18.891], [2.116, 5.102, 18.798], [0.004, 1.605, 19.436], [0.013, 6.15, 19.45]]}, "structure_relaxed_in_r2scan": {"lattice_angstrom": [[6.157, 0.0, 0.0], [0.0, 9.236, 0.0], [-2.989, -4.523, 35.934]], "species": ["Ge", "Ge", "Ge", "Ge", "Ge", "V", "V", "Ge", "V", "V", "Ge", "Ge", "Ge", "Ge", "Ge", "Ge", "Si", "Si", "Si", "Si", "Si", "Si", "C", "C", "C", "C", "C", "C", "Si", "Si", "Si", "Si", "Si", "Si", "C", "C", "C", "C", "C", "C", "Si", "Si", "Si", "Si", "Si", "Si", "C", "C", "C", "C", "C", "C", "Si", "Si", "Si", "Si", "Si", "Si", "C", "C", "C", "C", "C", "C", "Si", "Si", "Si", "Si", "Si", "Si", "C", "C", "C", "C", "C", "C", "Si", "Si", "Si", "Si", "Si", "Si", "C", "C", "C", "C", "C", "C", "Si", "Si", "Si", "Si", "Si", "Si", "C", "C", "C", "C", "C", "C", "Si", "Si", "Si", "Si", "Si", "Si", "C", "C", "C", "C", "C", "C", "Si", "Si", "Si", "Si", "Si", "Si", "C", "C", "C", "C", "C", "C", "Si", "Si", "Si", "Si", "Si", "Si", "V", "V", "V", "Ge", "Ge", "Ge", "Ge", "Ge", "Ge", "V", "V", "V", "V", "Ge", "Ge", "Ge", "Ge", "Ge", "Ge", "V", "V", "Ge", "Ge", "Ge", "Ge", "Ge", "Ge", "V", "V", "V", "V", "Ge", "Ge", "Ge", "Ge", "Ge", "Ge", "V", "V"], "cartesian_positions_angstrom": [[5.036, 7.326, -15.68], [0.951, 0.405, -15.492], [1.162, 4.901, -15.359], [4.817, 2.717, -15.238], [3.007, 8.438, -15.011], [0.886, 7.235, -14.38], [5.111, 5.158, -14.288], [3.013, 3.779, -13.889], [0.884, 2.642, -14.23], [5.085, 0.332, -14.183], [2.928, 6.212, -13.556], [2.921, 1.292, -13.349], [5.003, 7.415, -12.691], [1.18, 8.615, -12.434], [-0.0, 4.35, -12.115], [6.117, 1.643, -11.982], [1.791, 4.614, -10.404], [4.362, 4.548, -10.367], [4.298, 7.657, -10.344], [4.344, 1.554, -10.321], [1.781, 1.558, -10.296], [1.892, 7.767, -10.279], [1.542, 6.165, -9.319], [4.595, 6.114, -9.296], [4.615, 9.222, -9.293], [1.56, 3.11, -9.247], [4.574, 3.065, -9.218], [1.586, 0.03, -9.204], [6.15, 6.155, -8.236], [0.007, 0.001, -8.207], [6.152, 3.08, -8.198], [3.074, 6.15, -8.163], [3.103, 0.003, -8.12], [3.068, 3.083, -8.113], [6.159, 7.691, -7.112], [6.154, 4.627, -7.109], [6.155, 1.536, -7.097], [3.084, 7.686, -7.068], [3.069, 4.629, -7.056], [3.088, 1.54, -7.042], [1.532, 7.691, -5.995], [4.631, 7.689, -5.995], [4.625, 4.626, -5.993], [1.523, 4.621, -5.991], [1.53, 1.535, -5.988], [4.632, 1.543, -5.981], [1.534, 3.078, -4.9], [1.534, 6.156, -4.898], [1.535, -0.004, -4.901], [4.623, 3.086, -4.898], [4.623, 6.158, -4.897], [4.623, -0.004, -4.901], [3.079, 0.0, -3.81], [3.079, 3.079, -3.81], [3.079, 6.157, -3.81], [6.157, 0.0, -3.81], [6.157, 3.079, -3.81], [6.157, 6.157, -3.81], [3.079, 1.539, -2.721], [3.079, 4.618, -2.721], [3.079, 7.696, -2.721], [6.157, 1.539, -2.721], [6.157, 4.618, -2.721], [6.157, 7.696, -2.721], [4.618, 7.696, -1.633], [4.618, 1.539, -1.633], [4.618, 4.618, -1.633], [1.539, 7.696, -1.633], [1.539, 1.539, -1.633], [1.539, 4.618, -1.633], [4.618, 0.0, -0.544], [4.618, 3.079, -0.544], [4.618, 6.157, -0.544], [1.539, 0.0, -0.544], [1.539, 3.079, -0.544], [1.539, 6.157, -0.544], [0.0, 6.157, 0.544], [0.0, 0.0, 0.544], [0.0, 3.079, 0.544], [3.079, 6.157, 0.544], [3.079, 0.0, 0.544], [3.079, 3.079, 0.544], [0.0, 7.696, 1.633], [0.0, 1.539, 1.633], [0.0, 4.618, 1.633], [3.079, 7.696, 1.633], [3.079, 1.539, 1.633], [3.079, 4.618, 1.633], [1.539, 4.618, 2.721], [1.539, 7.696, 2.721], [1.539, 1.539, 2.721], [4.618, 4.618, 2.721], [4.618, 7.696, 2.721], [4.618, 1.539, 2.721], [1.539, 6.157, 3.81], [1.539, 0.0, 3.81], [1.539, 3.079, 3.81], [4.618, 6.157, 3.81], [4.618, 0.0, 3.81], [4.618, 3.079, 3.81], [3.074, 3.074, 4.898], [3.076, 6.159, 4.903], [3.072, -0.005, 4.903], [6.159, 3.074, 4.89], [6.16, 6.158, 4.902], [6.163, -0.007, 4.898], [6.152, 1.537, 5.982], [3.069, 1.537, 6.0], [6.17, 4.608, 5.975], [0.023, 7.698, 6.002], [3.067, 4.613, 5.982], [3.077, 7.698, 6.003], [4.62, 1.527, 7.073], [1.516, 1.55, 7.076], [1.536, 4.636, 7.082], [4.633, 7.682, 7.072], [4.62, 4.591, 7.044], [1.551, 7.698, 7.127], [4.603, 3.079, 8.139], [1.527, 9.251, 8.163], [1.495, 3.114, 8.183], [4.637, 9.214, 8.194], [4.652, 6.103, 8.078], [1.553, 6.159, 8.251], [3.07, 2.785, 9.198], [3.051, 0.319, 9.227], [6.083, 2.91, 9.269], [3.202, 6.333, 9.229], [0.036, 0.183, 9.294], [6.064, 6.286, 9.334], [1.614, 4.631, 10.172], [4.422, 8.007, 10.541], [0.041, 1.594, 11.311], [1.991, 7.014, 11.556], [4.004, 5.417, 11.483], [2.224, 2.685, 11.724], [3.941, 0.784, 11.741], [0.082, 8.468, 12.296], [6.057, 4.09, 12.014], [4.044, 7.395, 13.184], [2.098, 5.06, 13.209], [4.145, 2.799, 13.268], [2.025, 0.488, 13.268], [-0.005, 6.209, 13.876], [0.001, 1.644, 13.978], [4.105, 0.445, 14.576], [4.121, 5.072, 14.542], [2.029, 7.411, 14.548], [2.047, 2.809, 14.574], [0.008, 8.564, 15.364], [0.002, 3.945, 15.382], [2.07, 0.467, 16.087], [2.076, 5.094, 16.057], [4.092, 7.401, 16.056], [4.086, 2.79, 16.055], [0.0, 1.617, 16.746], [0.004, 6.259, 16.696], [4.095, 0.466, 17.447], [4.104, 5.111, 17.452], [2.057, 2.786, 17.465], [2.071, 7.398, 17.43], [0.001, 8.539, 18.293], [0.005, 3.961, 18.232], [4.089, 2.74, 18.854], [4.034, 7.407, 18.994], [2.115, 0.417, 19.002], [2.1, 5.168, 18.895], [0.01, 1.667, 19.488], [-0.015, 6.215, 19.521]]}}], "notes_on_the_results": {"notes": ["the search could add or remove atoms at the chemical potentials given, as if from a reservoir, and the interface energy includes what that gained; had the two crystals been their only source, with pure elements left over, the same cells would give 2.48 J/m², or less if those elements reacted in turn"]}, "run_times": ["structure search with the learned potential PET-MAD (169 atoms): 1,337 s on 16 vCPUs (AMD EPYC).", "r²SCAN relaxation in our DFT code (169 atoms): 485 s on 16 vCPUs (Intel Xeon).", "r²SCAN single point in our DFT code (169 atoms): 1,434 s on 16 vCPUs (Intel Xeon)."]}